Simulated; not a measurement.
{"formula": "Mg6AgIn2", "space_group": "P-62m", "property": "electric field gradients and quadrupole couplings", "method": {"name": "r²SCAN", "program": "dft", "known_error": "In our tests on 74 crystals, 83 quadrupole couplings of various elements lay typically 10% from the measured ones, and within 25% four times in five, though small ones can be far off."}, "notes": ["The gradients are for atoms at rest. Vzz is the tensor's principal value of largest size. A coupling is the size of eQVzz/h, for the isotope's tabulated quadrupole moment Q (Stone, IAEA, INDC(NDS)-0833, 2021). A site's number counts its element's sites in the structure's order.", "Spin–orbit coupling is left out, which can move the gradients at and beside In. In our tests it moved some heavy elements' by next to nothing, and Bi's in Bi₂Se₃ by over half."], "caution": "Some of these results are doubtful; see the notes after them.", "structure": {"cell": {"a": 8.14, "c": 3.386}, "sites": [["Mg", "3f", 0.3684, 0, 0], ["Mg", "3g", 0.7278, 0, 0.5], ["Ag", "1a", 0, 0, 0], ["In", "2d", "1/3", "2/3", 0.5]], "relaxed_in": "r²SCAN", "starting_structure": "a calculated one from the Alexandria database"}, "values": {"sites": {"Mg1": {"Vzz_1e21_V_per_m2": 0.25, "asymmetry": 0.94, "isotope": "25Mg", "quadrupole_coupling_size_MHz": 1.18, "highest_NQR_line_MHz": 0.316}, "Mg2": {"Vzz_1e21_V_per_m2": -0.28, "asymmetry": 0.24, "isotope": "25Mg", "quadrupole_coupling_size_MHz": 1.33, "highest_NQR_line_MHz": 0.393}, "Ag": {"Vzz_1e21_V_per_m2": 4.36, "asymmetry": 0.0}, "In": {"Vzz_1e21_V_per_m2": 13.0, "asymmetry": 0.0, "Vzz_axis": "along c", "isotope": "115In", "quadrupole_coupling_size_MHz": 243, "highest_NQR_line_MHz": 40.5}}}, "ground_state": {"method": "r²SCAN", "program": "dft", "energy_above_hull_meV_per_atom": 0, "magnetic_order": "none"}, "notes_on_the_results": {"notes": ["By Löwdin's projections, In's p orbital along the axis of Vzz holds 0.87 electrons, and the two across it 1.30 each on average. These counts move charge from anions to cations, so they compare only between sites with like neighbours, and to about 0.03 electron. In our tests such counts followed large changes of a gradient, but not always those of about 10%.", "At Mg1, Mg2 and Ag, a coarser mesh of k-points may change the gradient by up to a quarter, or by 0.04 × 10²¹ V/m² where it is small.", "Where the asymmetry is near 1, Vzz's sign and axis say little."]}, "run_times": {"this_property": ["r²SCAN single point with electric field gradients (9 atoms, 2,400 k-points): 17 s on 16 vCPUs (AMD EPYC).", "r²SCAN single point with electric field gradients (9 atoms, 1,216 k-points): 28 s on 4 vCPUs (AMD EPYC).", "r²SCAN single point (9 atoms, 540 k-points): 33 s on 4 vCPUs (AMD EPYC).", "Together these used 8.6 vCPU-minutes."]}}